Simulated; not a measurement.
{"formula": "SiP2", "space_group": "Pa-3", "property": "relaxed structure and ground state", "method": {"name": "AM05", "program": "VASP 6.6.1", "in_general": "The crystal is relaxed with density functional theory in VASP, a plane-wave PAW code, using AM05, a GGA functional, with spin. DFT starts from a learned potential's guess (PET-MAD or PET-OMat) where that lies near the starting structure, and from the starting structure too where the guess goes far. A few collinear magnetic orders are tried wherever a moment survives, and the relaxation keeps the starting symmetry unless such an order lowers it. All this is at 0 K, for perfectly ordered crystals, without zero-point energy, spin–orbit coupling, a Hubbard U or long-range dispersion forces. VASP gives the energies, forces and stresses, and our own optimiser moves the atoms and the cell, with the stress corrected for the finite cutoff."}, "structure": {"cell": {"a": 5.68}, "sites": [["Si", "4a", 0, 0, 0], ["P", "8c", 0.3904, 0.3904, 0.3904]], "relaxed_in": "AM05", "starting_structure": "a measured one from the Crystallography Open Database", "before_relaxation": {"space_group": "Pa-3", "cell": {"a": 5.691}, "sites": [["Si", "4a", 0, 0, 0], ["P", "8c", 0.3906, 0.3906, 0.3906]]}}, "values": {"volume_Å3_per_atom": 15.27, "density_g_per_cm3": 3.26, "formation_energy_eV_per_atom": -0.218, "band_gap_eV": 0.0, "magnetic_order": "none"}, "measured": ["Measured at an unlisted temperature: a = 5.691 Å (Zeitschrift für Kristallographie 167, 1, 1984; COD 8104412). The relaxed volume is 0.6% smaller. In the measured cell, the relaxed fractional coordinates put every atom within 0.01 Å of its measured place."], "notes_on_the_results": {"notes": ["Relaxed SiP₂: space group Pa-3, 12 atoms in the primitive cell, 15.27 Å³ per atom, 3.26 g/cm³", "Neighbours: Si has 6 P at 2.39 Å [SiP₆ octahedron, angles 86 to 94°]. P has 1 P at 2.16 Å and 3 Si at 2.39 Å.", "Formation energy: −0.218 eV per atom, from Si (space group Fd-3m) and black P (space group Cmce; measured enthalpies start from red P or else from white P, which lies higher).", "Magnetism: no moments survive from a start with parallel spins.", "Band gap (AM05): none, so it is a metal. Its electrons could fill whole bands, but these overlap the next by at least 0.89 eV. The density of states at the Fermi level, averaged over about 0.1 eV, is 0.15 per eV per atom."]}, "run_times": {"this_calculation": ["VASP, AM05 single point, 2 runs (12 atoms): 11 s (32 k-points, spin-polarised, light settings) and 19 s (250 k-points) on 16 vCPUs (Intel Xeon).", "The learned potential PET-OMat, finite-difference Hessian to precondition DFT's relaxation (12 atoms): 11 s on 4 vCPUs (AMD EPYC).", "VASP, AM05 relaxation (12 atoms, 108 k-points, 3 steps): 35 s on 16 vCPUs (AMD EPYC).", "VASP, AM05 single point with band energies (12 atoms, 250 k-points, bands at 58 k-points): 23 s on 16 vCPUs (AMD EPYC).", "Together these used 24 vCPU-minutes."]}}